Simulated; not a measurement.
{"formula": "Sc2Ir3Si4", "space_group": "Cmce", "property": "plasma frequency and Fermi velocity", "method": {"name": "r²SCAN", "program": "The DFT code and BoltzTraP2 26.3.1", "known_error": "In our tests on 28 metals, its plasma frequencies missed the measured ones by 13% in the median and were mostly too high, most of all in the magnets Fe and FeSn, at 1.7 and 2.6 times the measured."}, "notes": ["BoltzTraP2 interpolated the bands from 2380 irreducible k-points. The sums over the Fermi surface are at 300 K, without spin–orbit coupling. The plasma frequency is Drude's, unscreened. All electrons are taken to have one mean free path λ, which isn't calculated. Correlations that make electrons heavier are left out."], "values": {"plasma_frequency_eV": 3.35, "rms_fermi_velocity_1e5_m_per_s": 4.23, "resistivity_times_mean_free_path_1e-16_ohm_m2": 21.2, "lowest_plasma_frequency_eV": 2.93, "highest_plasma_frequency_eV": 3.97, "resistivity_times_mean_free_path_along_best_axis_1e-16_ohm_m2": 17.1, "resistivity_times_mean_free_path_along_worst_axis_1e-16_ohm_m2": 30.6}, "structure": {"cell": {"a": 5.482, "b": 14.289, "c": 6.969}, "sites": [["Sc", "8f", 0, 0.1039, 0.4028], ["Ir", "4a", 0, 0, 0], ["Ir", "8e", 0.25, 0.2669, 0.25], ["Si", "8e", 0.25, 0.4356, 0.25], ["Si", "8f", 0, 0.1776, 0.0257]], "relaxed_in": "r²SCAN", "starting_structure": "a calculated one from the Alexandria database"}, "ground_state": {"method": "r²SCAN", "program": "dft", "energy_above_hull_meV_per_atom": 45, "magnetic_order": "none"}, "notes_on_the_results": {"notes": ["The plasma frequency is 3.97 eV along c, 3.05 along a and 2.93 along b, with a root mean square of 3.35. On their own k-mesh, these sums have 0.36 states per eV and atom at the Fermi level.", "The resistivity times λ is 17.1 × 10⁻¹⁶ Ω m² along c, 19.8 along a and 30.6 along b, with a harmonic mean of 21.2."]}, "run_times": {"this_property": ["r²SCAN single point with band energies, 10 runs (18 atoms, 160 k-points): from 16 s (bands at 70 k-points) to 68 s (bands at 1,190 k-points) on 16 vCPUs (AMD EPYC), summing to 5.6 min.", "BoltzTraP2, band interpolation and Boltzmann transport, 5 runs (18 atoms, 6 bands): from 3 s (70 irreducible k-points) to 45 s (2,380 irreducible k-points) on 4 vCPUs (AMD EPYC), summing to 64 s.", "Together these used 94 vCPU-minutes."]}}